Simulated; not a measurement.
{"formula": "Cu2ZnGeTe4", "space_group": "I-42m", "property": "optical response and colour of a metal", "method": {"name": "r²SCAN+rVV10", "program": "dft", "known_error": "In our tests on 21 metals, its reflectance near 633 nm missed the measured one by 4 percentage points in the median, but by 19 to 28 in copper, TiN and AuAl₂, and in an earlier test by 38 in VN."}, "notes": ["The spectrum is that of independent particles, without local fields or spin–orbit coupling. The free electrons' damping isn't calculated, but taken as 0.1 eV. The transitions between bands are smeared by 0.1 eV, and their lifetimes, which would smooth peaks and dips, are left out.", "A reflectance is a flat surface's at normal incidence, and the colour is that of its mirror reflection in daylight. They and ε are means over polarisations. The film is free-standing and has that mean ε, and the sunlight is AM1.5G. The sphere is far smaller than the wavelength, and a value for a range is a mean over photon energy. The dip is the lowest clear local minimum from 390 to 750 nm, and its place is only rough.", "r²SCAN+rVV10 puts the filled d bands of Cu too high, so any transitions from them begin too low, in a true metal by some tenths of an eV.", "The remaining notes are on the crystal's structure and ground state.", "r²SCAN+rVV10 puts Cu's and Ag's filled d levels too high, so such a compound's gap is typically 0.6 to 1.1 eV too narrow, and can close."], "caution": "Some of these results are doubtful; see the notes after them.", "values": {"unscreened_plasma_energy_of_free_electrons_eV": null, "polarisation_of_plasmon_and_onset": "none, as they are those of the mean ε", "lowest_plasmon_eV": null, "interband_onset_eV": null, "reflectance_percent": {"450 nm": 35, "550 nm": 33, "633 nm": 29, "650 nm": 28}, "permittivity_at_633_nm": {"ε1": 9.3, "ε2": 4.1}, "dip_in_reflectance": {"wavelength_nm": 660, "reflectance_percent": 28}, "interband_ε2": {"0.5 eV": 3.9, "0.75 eV": 6.4, "1 eV": 11, "1.25 eV": 9.2, "1.5 eV": 6.8, "2 eV": 4.1, "3 eV": 9.4, "5 eV": 9.7}, "colour_CIELAB": {"L*": 64, "a*": -4, "b*": -4, "C*": 5}, "sunlight_absorbed_by_an_opaque_piece_percent": 66, "daylight_through_a_10_nm_film_percent": 51, "width_of_hyperbolic_range_eV": 0.0, "absorption_of_a_small_sphere_in_water_um2_per_um3": {"400 to 700 nm": 7.5, "700 to 1350 nm": 4.8}, "mean_interband_ε2_from_800_to_2500_nm": 7.8}, "structure": {"cell": {"a": 5.996, "c": 11.911}, "sites": [["Cu", "4d", 0, 0.5, 0.25], ["Zn", "2a", 0, 0, 0], ["Ge", "2b", 0, 0, 0.5], ["Te", "8i", 0.2487, 0.2487, 0.3674]], "relaxed_in": "r²SCAN+rVV10", "starting_structure": "a calculated one from the Materials Project"}, "ground_state": {"method": "r²SCAN+rVV10", "program": "dft", "energy_above_hull_meV_per_atom": 14, "magnetic_order": "none"}, "notes_on_the_results": {"notes": ["In this method it is a semimetal, whose few free carriers depend on how the Fermi level is smeared. Their plasma energy comes out about 0.5 eV, which is too rough to count as a value, and the plasmon gets none either.", "Up to 8 eV, the mean ε₂ of the transitions between bands has local peaks of 11 at 1.0 eV and 13 at 4.1 eV. It is already over 1 at 0.3 eV, the lowest energy that is looked at, so no onset is given.", "Between 0.5 and 5 eV, a small sphere of it in water absorbs with its most prominent peak at 1.72 eV, where its cross-section for each volume is 6.0 μm² per μm³ and ε is 7.5 + 7.4i for the polarisation that absorbs most. By 5 eV that cross-section has risen further, to 47. The sphere's plasmon needs ε₁ near −3.5 and a small ε₂.", "From 4.91 eV to 5.55 eV, ε₁ is negative for one polarisation and positive for another, and that is the widest of several such stretches. But to count as hyperbolic it has to be larger in size than ε₂ in both, and no such range is 0.05 eV wide. Within that stretch it comes nearest at 5.40 eV, where ε is −0.91 + 8.5i across c and 1.1 + 8.3i along c."]}, "run_times": {"this_property": ["r²SCAN+rVV10 single point with independent-particle optics (8 atoms, 288 k-points, 59 empty bands): 17 min on 4 vCPUs (AMD EPYC)."]}}